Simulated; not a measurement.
{"formula": "Cu4AuGa", "space_group": "Pmmn", "property": "relaxed structure and formation energy", "method": {"name": "r²SCAN", "program": "dft", "known_error": "On alloys and other crystals with few anions or none in our tests, it missed measured formation enthalpies by 0.05 eV per atom and volumes by 1.5% on average. Its competing phases and elements may have used any of our builds. Put on one zero, their energies agreed within 0.13 meV per atom in nine of ten, but about one magnetic run in fifty ended in another state."}, "notes": ["A learned potential took the relaxation's first steps, and DFT finished it. No distortion of lower symmetry was looked for, except any that an order of spins or orbitals brings, so the crystal may be unstable against one.", "The values with spin–orbit coupling rest on a further run, with no atom moved. All the others leave it out.", "The hull is built from a list of measured and predicted phases of these elements, in the same method. Most of those were relaxed by a learned potential and then loosely by DFT, which in a few left the potential's cell as it was.", "In our tests the cohesive energies of 22 transition metals missed by 0.4 eV per atom on average, and a compound carries its elements' errors in proportion.", "The states at the Fermi level are averaged over about 0.1 eV.", "A label such as Cu1 counts that element's sites, in the structure's order.", "The formation energy is relative to fcc Cu, fcc Au and α-Ga.", "Our list of phases has no other structure of this formula, so none was compared."], "structure": {"origin_choice": 2, "cell": {"a": 3.676, "b": 7.95, "c": 5.346}, "sites": [["Cu", "4e", 0.25, 0.5746, 0.1185], ["Cu", "4e", 0.25, 0.5846, 0.6318], ["Au", "2a", 0.25, 0.25, 0.6314], ["Ga", "2a", 0.25, 0.25, 0.1257]], "relaxed_in": "r²SCAN", "before_relaxation": {"source": "a calculated one from the Alexandria database", "space_group": "Pmmn", "origin_choice": 2, "cell": {"a": 3.681, "b": 8.198, "c": 5.387}, "sites": [["Cu", "4e", 0.25, 0.5725, 0.1194], ["Cu", "4e", 0.25, 0.5831, 0.6307], ["Au", "2a", 0.25, 0.25, 0.6329], ["Ga", "2a", 0.25, 0.25, 0.1265]]}}, "values": {"formation_energy_eV_per_atom": -0.075, "energy_above_hull_meV_per_atom": 14, "cohesive_energy_eV_per_atom": 3.72, "band_gap_eV": 0.0, "states_at_fermi_level_per_eV_per_atom": 0.29, "unenhanced_sommerfeld_coefficient_mJ_per_K2_per_mol_of_atoms": 0.68, "density_g_per_cm3": 11.07, "volume_Å3_per_atom": 13.02, "magnetic_order": "none", "formation_energy_with_spin_orbit_eV_per_atom": -0.083, "band_gap_with_spin_orbit_eV": 0.0, "states_at_fermi_level_with_spin_orbit_per_eV_per_atom": 0.29, "dimensions_of_bonding": 3, "is_polar": false, "nearest_neighbours_Å": {"Cu–Cu": 2.53, "Cu–Ga": 2.58, "Au–Ga": 2.64}, "neighbours": {"Cu1": "7 Cu at 2.53 to 2.79 Å, 3 Ga (1 at 2.58 and 2 at 2.65 Å) and 2 Au at 2.67 Å [cuboctahedron]", "Cu2": "7 Cu at 2.60 to 2.75 Å, 2 Ga at 2.61 Å and 3 Au at 2.66 Å [cuboctahedron]", "Au": "2 Ga at 2.64 and 2.70 Å and 10 Cu (6 at 2.66 and 4 at 2.67 Å) [cuboctahedron]", "Ga": "10 Cu (2 at 2.58, 4 at 2.61 and 4 at 2.65 Å) and 2 Au at 2.64 and 2.70 Å [cuboctahedron]"}, "shortest_distances_of_other_pairs_Å": {"Au–Au": 3.68, "Ga–Ga": 3.68}, "lowest_mixture_of_other_formulas": [{"formula": "Cu3Au", "space_group": "Pm-3m", "share_of_atoms": 0.444, "formation_energy_eV_per_atom": -0.041, "structure_is_from": "the Materials Project"}, {"formula": "Cu3Ga", "space_group": "P6_3/mmc", "share_of_atoms": 0.444, "formation_energy_eV_per_atom": -0.105, "structure_is_from": "the Materials Project"}, {"formula": "AuGa", "space_group": "Pnma", "share_of_atoms": 0.111, "formation_energy_eV_per_atom": -0.219, "structure_is_from": "the Materials Project"}], "energy_above_that_mixture_meV_per_atom": 14}, "notes_on_the_results": {"notes": ["The relaxed crystal is itself among the listed phases, one from Alexandria.", "No lower state came from starting with parallel spins."]}, "run_times": {"relaxation_and_ground_state": ["The learned potential PET-MAD, first guess at the structure, which DFT may not use (12 atoms): 10 s on 4 vCPUs (Intel Xeon).", "r²SCAN single point, 5 runs (12 atoms): from 15 s (60 k-points, spin-polarised) to 33 s (560 k-points) on 4 vCPUs (AMD EPYC), summing to 1.8 min.", "r²SCAN relaxation, 2 runs (12 atoms): 12 s (240 k-points, 5 steps) and 17 s (560 k-points, 4 steps) on 16 vCPUs (AMD EPYC).", "r²SCAN single point with band energies (12 atoms, 288 k-points, bands at 244 k-points): 17 s on 16 vCPUs (AMD EPYC).", "r²SCAN single point with density of states (12 atoms, 128 k-points, 1,024-point k-mesh for the density of states): 18 s on 16 vCPUs (AMD EPYC).", "r²SCAN+SOC single point with density of states (12 atoms, 128 k-points, 1,024-point k-mesh for the density of states): 45 s on 16 vCPUs (AMD EPYC).", "Together these used 37 vCPU-minutes."]}}